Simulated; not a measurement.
{"material": "amorphous Si₅₇Al₄₃ oxide", "nominal_atomic_percent": {"Al": 15.44, "O": 64.09, "Si": 20.47}, "how_its_cells_were_made": "The learned potential PET-MAD-S 1.6 cooled 6 melts of about 103 atoms (starting temperature 3900 to 4300 K) at 86 to 95 K/ps, with its pressure corrected to DFT's, to 45% of their starting temperature, and then to 300 K in a few ps. VASP, in r²SCAN+rVV10 without spin, then relaxed each glass's atoms and volume at 0 K. Springs kept the hot anions from pairing. So fast a quench leaves more disorder than a real glass has, and the composition may really crystallise or unmix.", "cell": "Number 1 of 6. One cell's values scatter about the glass's.", "atoms_in_the_cell": {"Al": 16, "O": 66, "Si": 21}, "structure": {"method": "A learned potential's quench, last relaxed in r²SCAN+rVV10 by our DFT code.", "cubic_cell_side_angstrom": 11.28, "positions_angstrom": {"Al": [[9.57, 3.85, 9.83], [9.21, 10.39, 10.03], [6.56, 8.92, 6.33], [10.49, 8.02, 9.87], [0.94, 10.11, 4.84], [2.72, 6.87, 9.7], [4.91, 0.38, 2.13], [9.2, 3.37, 5.15], [10.82, 0.1, 7.38], [6.97, 1.97, 2.42], [2.24, 1.39, 0.91], [7.17, 8.6, 10.05], [4.89, 2.55, 11.2], [2.66, 9.76, 2.1], [1.77, 1.0, 3.54], [6.98, 4.54, 4.31]], "O": [[2.28, 1.54, 5.15], [3.69, 7.12, 4.3], [6.4, 9.46, 4.71], [1.85, 6.49, 8.23], [8.9, 8.64, 10.35], [6.37, 0.36, 3.17], [4.89, 0.09, 9.34], [10.55, 3.69, 6.11], [8.08, 3.62, 8.45], [0.02, 9.54, 10.35], [9.34, 5.86, 1.66], [7.64, 3.94, 5.94], [8.16, 8.41, 6.61], [6.46, 3.26, 3.36], [10.03, 0.02, 8.84], [8.95, 11.21, 0.24], [5.95, 8.55, 11.23], [2.43, 8.47, 10.39], [3.67, 5.55, 6.4], [7.33, 10.32, 9.52], [10.68, 4.2, 0.13], [10.02, 6.91, 5.69], [10.98, 6.83, 10.99], [2.48, 5.68, 10.93], [8.71, 10.6, 3.73], [0.96, 1.73, 2.17], [0.54, 1.7, 7.24], [2.13, 10.9, 9.43], [5.96, 2.87, 9.92], [3.34, 1.58, 10.67], [5.73, 1.54, 1.1], [5.89, 5.76, 4.74], [5.93, 10.23, 7.25], [1.22, 10.81, 6.53], [10.78, 1.86, 0.34], [6.95, 9.25, 2.22], [10.84, 3.57, 8.75], [8.83, 4.69, 3.94], [6.11, 5.26, 7.72], [2.42, 8.09, 2.2], [1.68, 4.04, 7.19], [8.5, 2.11, 1.67], [4.33, 6.73, 9.09], [0.57, 8.49, 4.76], [7.06, 1.2, 8.24], [1.95, 10.68, 0.69], [5.31, 7.5, 6.58], [4.27, 3.93, 0.64], [8.66, 5.91, 7.5], [2.96, 5.49, 2.25], [10.88, 3.83, 2.6], [1.78, 3.39, 0.79], [4.94, 7.36, 2.06], [9.09, 1.81, 4.47], [8.6, 2.32, 10.33], [11.1, 6.23, 3.52], [6.74, 7.65, 8.7], [10.32, 7.87, 8.15], [3.1, 1.24, 7.77], [2.19, 10.5, 3.63], [9.72, 11.1, 6.11], [3.33, 1.09, 2.31], [8.85, 5.37, 10.33], [4.48, 9.97, 1.78], [1.27, 6.12, 5.66], [11.26, 0.17, 4.13]], "Si": [[3.46, 6.98, 2.68], [6.29, 11.07, 8.53], [0.18, 3.08, 1.26], [5.62, 8.7, 1.48], [4.62, 6.43, 5.43], [2.89, 4.71, 0.8], [7.16, 10.19, 3.54], [9.21, 1.46, 0.41], [5.56, 6.75, 8.15], [1.6, 9.8, 10.53], [7.31, 2.42, 9.25], [3.37, 0.62, 9.26], [1.96, 1.04, 6.62], [9.67, 0.32, 4.59], [9.28, 7.37, 7.04], [10.04, 5.19, 2.94], [2.11, 5.61, 6.93], [0.14, 6.97, 4.93], [9.96, 5.71, 0.17], [0.22, 3.37, 7.34], [7.59, 4.77, 7.37]]}}, "density": {"method": "The volume that VASP's r²SCAN+rVV10 gave after the learned potential's quench.", "known_error": "It was 4% from the measured density (root mean square) in 45 oxide glasses and dense films.", "g_per_cm3": 2.4}, "thermal_conductivity": {"method": "Calculated by the harmonic theory of Allen and Feldman, in r²SCAN+rVV10 without spin, by our plane-wave PAW DFT code. That relaxed the cell's atoms again at its volume, to 0.003 eV/Å, and found its force constants by perturbation theory, at 500 eV and Γ. They were interpolated to 4×4×4 wavevectors, with the long-ranged forces of the Born charges. A mode's diffusivity sums its couplings to the others by the heat flux, and we gave that sum's delta function a Gaussian's standard deviation of 1.4 meV, which is four spacings of the lower half of the modes. The modes have Bose–Einstein statistics, and the structure is frozen at every temperature. Anharmonicity, the long free paths of sound waves, any electrons' heat and a film's interfaces are left out.", "known_error": "It usually reads low, and it failed its check on films. For about 55 bulk oxide glasses at room temperature, it gave a median 0.8 of the measured value, and 0.65 to 1.1 for eight in ten. About a quarter of those were measured as diffusivities, which we multiplied by our own heat capacities. For 19 oxide and nitride films the median was 0.8 too, but that range was 0.5 to 1.6, and it predicted the changes between one laboratory's films no better than assuming none. In–Zn and In–Ga–Zn oxides read 0.45 to 0.75, and no oxide of Hf or Zr could be checked. Other temperatures are nearly unchecked, and the cold values can be much lower still, as Si₃N₄'s was at 100 K.", "at_300_k_w_per_m_k": 0.967, "along_x_y_and_z_at_300_k_w_per_m_k": [0.925, 0.936, 1.04], "by_temperature_w_per_m_k": {"100 K": 0.466, "150 K": 0.656, "200 K": 0.792, "250 K": 0.892, "300 K": 0.967, "400 K": 1.07, "500 K": 1.13, "600 K": 1.18}}, "dielectric_response": {"method": "Perturbation theory in r²SCAN+rVV10 by our DFT code, on a shifted 2×2×2 mesh, with the ions' part from the harmonic modes at Γ. One soft mode can dominate that part in a cell.", "known_error": "These weren't themselves checked against measurements. In 356 oxide cells both constants were a median 2% above those of a method in VASP, whose static constant erred by about 25% against measured oxides. That one was 1.6 to 1.8 times too high for five of nine films with much La or Zr, and only 0.4 to 0.6 of the four highest measured constants, those of Nb₂O₅, SrTa₂O₆, LaLuO₃ and a bismuth borate.", "electronic_dielectric_constant": 2.3, "static_dielectric_constant": 5.34, "mean_born_charges_e": {"Al": 2.67, "O": -1.66, "Si": 3.17}}, "run_times": ["r²SCAN+rVV10 relaxation, perturbation theory with a field and Allen–Feldman sums in our DFT code (103 atoms): 511 s on 16 vCPUs (AMD EPYC)."]}